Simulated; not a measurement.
{"formula": "La6Rh4Pd", "space_group": "I-42m", "property": "electric field gradients and quadrupole couplings", "method": {"name": "r²SCAN", "program": "our DFT code", "known_error": "In our tests on 74 crystals, 83 quadrupole couplings of various elements lay typically 10% from the measured ones, and within 25% four times in five, though small ones can be far off."}, "notes": ["The gradients are for atoms at rest. Vzz is the tensor's principal value of largest size. A coupling is the size of eQVzz/h, for the isotope's tabulated quadrupole moment Q (Stone, IAEA, INDC(NDS)-0833, 2021). A site's number counts its element's sites in the structure's order.", "The gradient at Pd is what is left of large parts that cancel. In our repeats of gradients over 0.3 × 10²¹ V/m² that passed our other checks, our DFT code's and VASP's sizes differed by over a quarter at 3 of 36 sites of Pd and 12 of 55 of Pt."], "caution": "Some of these results are doubtful; see the notes after them.", "structure": {"cell": {"a": 5.818, "c": 16.627}, "sites": [["La", "4c", 0, 0.5, 0], ["La", "8i", 0.2334, 0.2334, 0.3225], ["Rh", "8i", 0.225, 0.225, 0.1405], ["Pd", "2a", 0, 0, 0]], "relaxed_in": "r²SCAN", "starting_structure": "a calculated one from the Alexandria database"}, "values": {"sites": {"La1": {"Vzz_1e21_V_per_m2": -6.94, "asymmetry": 0.62, "Vzz_axis": "at right angles to c (towards a neighbouring Pd)", "isotope": "139La", "quadrupole_coupling_size_MHz": 34.6, "highest_NQR_line_MHz": 7.11}, "La2": {"Vzz_1e21_V_per_m2": 7.14, "asymmetry": 0.93, "Vzz_axis": "along c (towards a neighbouring Rh)", "isotope": "139La", "quadrupole_coupling_size_MHz": 35.6, "highest_NQR_line_MHz": 6.92}, "Rh": {"Vzz_1e21_V_per_m2": -7.26, "asymmetry": 0.6}, "Pd": {"Vzz_1e21_V_per_m2": -17.5, "asymmetry": 0.0, "isotope": "105Pd", "quadrupole_coupling_size_MHz": 279, "highest_NQR_line_MHz": 83.7}}}, "ground_state": {"method": "r²SCAN", "program": "our DFT code", "energy_above_hull_meV_per_atom": 88, "magnetic_order": "none"}, "notes_on_the_results": {"notes": ["At Rh and Pd, a coarser mesh of k-points may change the gradient by up to a quarter, or by 0.04 × 10²¹ V/m² where it is small.", "Where the asymmetry is near 1, Vzz's sign and axis say little."]}, "run_times": {"this_property": ["Our DFT code, r²SCAN single point with electric field gradients (11 atoms, 800 k-points): 36 s on 16 vCPUs (Intel Xeon).", "Our DFT code, r²SCAN single point with electric field gradients (11 atoms, 288 k-points): 58 s on 4 vCPUs (Intel Xeon).", "Together these used 13 vCPU-minutes."]}}